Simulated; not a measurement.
{"formula": "MgMnSbO6", "space_group": "P-31c", "property": "lattice thermal conductivity", "of": {"temperature_K": 600}, "method": {"name": "the phonons' Boltzmann equation with three-phonon, four-phonon and isotope scattering but none by electrons or spins, and wave-like tunnelling between branches, on forces from r²SCAN+U", "program": "The DFT code, phono3py 4.13 and FourPhonon 1.3, with our own scripts for the force constants", "known_error": "In our test on six metals, against the lattice's part in published calculations that have the electrons' scattering, three came within 15% and three were about 2 to 4 times too high, and four carbides and nitrides that we checked for their high values were 4 to 9 times too high."}, "notes": ["The crystal is taken as perfectly ordered, and any mixing of its elements on one kind of site, as in a solid solution, would usually lower the conductivity, and greatly if their masses differ widely.", "The conductivity is a mean over directions, for the perfect lattice as it is at 0 K, whether or not that survives to this temperature.", "The force constants were fitted to the forces in 78 randomly displaced supercells, without the long-range forces of Born charges, which need a gap.", "The forces are those of the ferromagnetic state that was calculated, at 0 K. Heat that the spins carry is left out, and so is their scattering of phonons. That scattering would lower the lattice's part, above all where the spins are disordered.", "The strongest bonds set the cubic forces' share, which says little of a loosely held atom.", "The carriers' medians are weighted by the heat that each mode carries, and that of the free path needn't be the product of the other two. These medians follow whichever modes still carry the heat, so more scattering can raise them.", "Branches are counted from the lowest at each wavevector.", "The phonons' mesh has 405 wavevectors, and a listed mode's share of the heat is that of all its equivalent wavevectors together. The modes nearest Γ also stand for the longer waves that the mesh misses, so their shares, and those of the lowest frequencies, depend on the mesh.", "Tunnelling between branches is in the conductivity, and is left out of the shares of the heat and of the medians.", "The heat capacity and the diffusivity too are the vibrations' alone.", "The supercells' electrons are smeared by 0.2 eV, which weakens any anomaly that comes from the Fermi surface.", "Wavevectors q are in the reciprocal axes of the conventional cell.", "The values leave out spin–orbit coupling.", "The remaining notes are on the crystal's structure and ground state.", "r²SCAN+U can choose the wrong magnetic order, or give one to a crystal that really has none."], "caution": "Some of these results are doubtful; see the notes after them.", "structure": {"cell": {"a": 5.049, "c": 8.756}, "sites": [["Mg", "2b", 0, 0, 0], ["Mn", "2c", "1/3", "2/3", 0.25], ["Sb", "2d", "2/3", "1/3", 0.25], ["O", "12i", 0.0133, 0.3585, 0.1319]], "relaxed_in": "r²SCAN+U (U = 1.7 eV on Mn)", "starting_structure": "a calculated one from the Alexandria database"}, "values": {"conductivity_W_per_m_K": 2.7, "conductivity_by_axis_W_per_m_K": {"a": 3.0, "b": 3.0, "c": 2.0}, "isotopically_pure_conductivity_W_per_m_K": 2.7, "conductivity_in_100_nm_grains_W_per_m_K": 2.3, "conductivity_by_axis_within_one_100_nm_grain_W_per_m_K": {"a": 2.5, "b": 2.5, "c": 1.7}, "frequency_below_which_heat_is_carried_in_100_nm_grains_cm-1": {"50%": 92, "90%": 246}, "percent_of_heat_by_the_lowest_three_branches_in_100_nm_grains": 53, "lattice_thermal_diffusivity_mm2_per_s": 0.76, "isochoric_heat_capacity_MJ_per_m3_K": 3.55, "heat_carriers": {"median_free_path_nm": 11, "median_speed_km_per_s": 3.5, "median_lifetime_ps": 3.2, "percent_of_heat_capacity_that_carries_half_the_heat": 0.66}, "frequency_below_which_heat_is_carried_cm-1": {"50%": 82, "90%": 214}, "percent_of_heat_by_frequency_cm-1": {"0 to 50": 22, "50 to 100": 40, "100 to 150": 24, "150 to 200": 3, "200 to 250": 3, "250 to 300": 1, "300 to 350": 2, "over 350": 5}, "percent_of_heat_by_branch": {"1": 11, "2": 26, "3": 22, "4": 6, "5": 13, "6": 6, "7 to 54": 15}, "modes_that_carry_the_most_heat": [{"branch": 3, "at": "q = (1/9, 0, 0)", "equivalent_wavevectors": 6, "frequency_cm-1": 63, "speed_km_per_s": 7.2, "lifetime_ps": 8.1, "percent_of_heat": 10.8}, {"branch": 2, "at": "q = (1/9, 0, 0)", "equivalent_wavevectors": 6, "frequency_cm-1": 36, "speed_km_per_s": 4.1, "lifetime_ps": 21, "percent_of_heat": 9.1}, {"branch": 3, "at": "q = (0, 0, 1/5)", "equivalent_wavevectors": 2, "frequency_cm-1": 44, "speed_km_per_s": 5.5, "lifetime_ps": 17, "percent_of_heat": 4.2}, {"branch": 2, "at": "q = (1/9, 0, 1/5)", "equivalent_wavevectors": 12, "frequency_cm-1": 41, "speed_km_per_s": 3.7, "lifetime_ps": 5.5, "percent_of_heat": 3.3}, {"branch": 1, "at": "q = (1/9, 0, 1/5)", "equivalent_wavevectors": 12, "frequency_cm-1": 40, "speed_km_per_s": 3.5, "lifetime_ps": 5.5, "percent_of_heat": 3.0}, {"branch": 5, "at": "q = (1/9, 1/9, 0)", "equivalent_wavevectors": 6, "frequency_cm-1": 105, "speed_km_per_s": 6.3, "lifetime_ps": 3.6, "percent_of_heat": 2.8}, {"branch": 5, "at": "q = (2/9, 0, 1/5)", "equivalent_wavevectors": 12, "frequency_cm-1": 121, "speed_km_per_s": 5.2, "lifetime_ps": 2.4, "percent_of_heat": 2.2}, {"branch": 5, "at": "q = (1/9, 1/9, 1/5)", "equivalent_wavevectors": 6, "frequency_cm-1": 111, "speed_km_per_s": 5.7, "lifetime_ps": 3.7, "percent_of_heat": 2.1}], "heat_capacity_weighted_anharmonic_linewidth_percent_of_frequency": 4.7, "cubic_forces_at_classical_thermal_displacements_percent_of_harmonic": 25, "four_phonon_percent_of_heat_carrying_phonons_scattering": 5, "tunnelling_percent_of_conductivity": 17}, "ground_state": {"method": "r²SCAN+U", "program": "dft", "energy_above_hull_meV_per_atom": 150, "magnetic_order": "ferromagnetic"}, "notes_on_the_results": {"notes": ["In r²SCAN+U the crystal has no gap, or one of under 0.1 eV. Heat that electrons carry, which is most of a good metal's, is left out, and so is their scattering of phonons. In our test, InAs, InSb and black phosphorus, whose calculated gaps are under 0.1 eV, came within 13% of their measured conductivities. Cu, TiC and θ-TaN came within 15% of the lattice's part in published calculations that have that scattering, but W was 4 times as high. Al was about 2 to 3.5 times as high as published even without it. TiN, HfN, TaC and NbC, which were checked for their high values, were 4 to 9 times as high as published lattice parts.", "The conductivity would be 5% higher without four-phonon scattering, and 1% lower in the relaxation-time approximation.", "Our own correction for the longest sound waves, which phono3py's mesh samples poorly, gives 13% of the conductivity.", "The grains' walls are taken to scatter every phonon. The conductivity in grains includes 0.45 W/(m K) of tunnelling, which was calculated again with the walls' scattering added to the modes' widths. The values by axis within one grain include tunnelling.", "Tunnelling isn't calculated again for the mean values without four-phonon scattering and with one isotope of each element, but is held at 0.45 W/(m K).", "By the fitted force constants, the lowest optical mode at Γ is 75 cm⁻¹, moving the atoms mostly perpendicular to c, with 53% of its kinetic energy on Sb, 26% on O and 21% on Mn; and the lowest mode of the waves that double the cell, at A, is 55 cm⁻¹, moving the atoms mostly perpendicular to c, with 47% of its kinetic energy on Sb, 29% on O and 20% on Mn. A mode can be low because its atoms are heavy, so these shares needn't show which atom is held most loosely. But a separate calculation by frozen waves gave 44 cm⁻¹ for the lowest mode of the waves that double the cell. So at least one of the two calculations is off there, and the conductivity may be too.", "At 600 K its phonons are strongly damped. Heat then also shifts their frequencies, which is left out, and can change the value by a third or more.", "A separate calculation of its harmonic spectrum, by frozen waves, found no imaginary mode at its own wavevectors.", "The remaining notes are on the crystal's structure and ground state.", "The crystal comes out as a metal with its U, which suits insulators: a U favours moments, and an order of charges or orbitals that would open a gap can be missed."]}, "run_times": {"this_property": ["Drawing of randomly displaced supercells: 2 s on 4 vCPUs (AMD EPYC).", "r²SCAN+U single point, 82 runs (spin-polarised): from 18 s (54 atoms, 30 k-points) to 6.1 min (90 atoms, 48 k-points) on 16 vCPUs, summing to 3.0 h.", "phono3py and FourPhonon, phonon Boltzmann transport with three-phonon scattering and randomly sampled four-phonon processes, after a fit of force constants to given forces (18 atoms, 405 three-phonon q-points): 3.5 min on 16 vCPUs (AMD EPYC).", "Together these used 49 vCPU-hours."]}}